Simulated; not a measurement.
{"formula": "Ti3SnO8", "space_group": "P2", "property": "band gap", "method": {"name": "HSE06, without phonons or spin–orbit coupling, but for the values that name the coupling", "program": "dft"}, "notes": ["The change that spin–orbit coupling makes to the gap is from HSE06 made self-consistent with it.", "Coordinates of k are in the reciprocal axes of the conventional cell."], "structure": {"cell": {"a": 4.599, "b": 5.589, "c": 4.97, "beta": 90.49}, "sites": [["Ti", "1a", 0, 0, 0], ["Ti", "1b", 0, 0.658, 0.5], ["Ti", "1c", 0.5, 0.5131, 0], ["Sn", "1d", 0.5, 0.1578, 0.5], ["O", "2e", 0.2188, 0.9296, 0.6772], ["O", "2e", 0.2324, 0.7054, 0.175], ["O", "2e", 0.2651, 0.2091, 0.155], ["O", "2e", 0.2694, 0.4453, 0.6739]], "relaxed_in": "r²SCAN", "starting_structure": "a calculated one from the Alexandria database"}, "values": {"band_gap_eV": 4.01, "gap_type": "indirect", "valence_top_at": "Γ", "conduction_bottom_at": "zone-boundary point k = (0, 0, 0.5)", "least_direct_gap_eV": 4.17, "least_direct_gap_at": "zone-boundary point k = (0, 0, 0.5)", "band_gap_with_spin_orbit_eV": 4.01, "least_direct_gap_with_spin_orbit_eV": 4.17}, "ground_state": {"method": "r²SCAN", "program": "dft", "energy_above_hull_meV_per_atom": 23, "band_gap_eV": 2.85, "band_gap_with_spin_orbit_eV": 2.85, "magnetic_order": "none"}, "notes_on_the_results": {"on_the_method": {"known_error": "In our tests on 35 oxides of early transition metals to which it gave over 4 eV, HSE06's gap was always wider than the measured one, mostly an edge of absorption, by 1.0 eV on average."}}, "run_times": {"this_property": ["HSE06 single point with band energies, 2 runs (12 atoms): 21 s (36 k-points, bands at 1 k-point) and 22 s (72 k-points, bands at 2 k-points) on 16 vCPUs.", "HSE06+SOC single point with band energies (12 atoms, 36 k-points, bands at 1 k-point): 90 s on 16 vCPUs (Intel Xeon).", "Together these used 35 vCPU-minutes."]}}